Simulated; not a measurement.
{"property": "formation energy and charge levels of a defect in a 2D semiconductor or insulator", "host": "monolayer GaSe (GaSe type)", "formula": "GaSe", "defect": "an adatom of H", "symbol": "H_ad", "series": ["Adatoms on monolayer GaSe, with what is put in changing", "Monolayers with H as an adatom, with the host changing"], "method": "Plane-wave PAW DFT in our DFT code, on a free-standing monolayer that repeats only in its plane, with no symmetry and no vibrations. r²SCAN+rVV10 made 95 rough relaxations in a cell of 48 sites at one k-point, from different sites, remade bonds, random moves and net spins, and from the lowest neutral shapes among 120 relaxations in the learned potential PET-MAD and in another. r²SCAN+rVV10 relaxed the lowest few at each charge in the main cell of 144 sites at Γ, and HSE06, which has no dispersion here, relaxed the lowest few of those, and each charge's shape at the next. r²SCAN+rVV10 also tried HSE06's lowest. rev-vdW-DF2 relaxed only r²SCAN+rVV10's lowest, or failing that HSE06's. Each of these three functionals has its own lattice, which is held. Forces were brought under 0.025 eV/Å. The charges from −2 to +2 were tried. The screened hybrid is a single point on HSE06's structure. It is r²SCAN with a share of exact exchange that follows the sheet's calculated screening, from 13% at short range to 100% at long range. Spin–orbit coupling is only in the values that name it, which are single points with any moment along the normal. Each listed charge's lowest state in the main cell was tested by our DFT code's search for lower electronic states. A charged cell is corrected to a lone defect by our own form of the dielectric-slab correction (after Komsa and others, Phys. Rev. X 4, 031044), with r²SCAN+rVV10's static polarisabilities and the far atoms' potentials.", "lab_check_and_known_error": "This kind missed its lab check for levels, sites and ionisation energies, and passed it for the type of doping. The levels were measured by tunnelling in Mo and W dichalcogenides on substrates, while these sheets are free, and are themselves uncertain by 0.1 to 0.35 eV. With spin–orbit shifts added, HSE06's one-electron levels missed 21 measured depths by 0.30 eV on average (14% of the gap, against a mark of 10%), mostly by being shallower, and ordered 87% of clearly different pairs rightly. Its charge transition levels missed 12 by 0.29 eV (15%), the screened hybrid's by 0.27 (14%), and both ordered only 55% rightly. HSE06 had the measured type of doping in 24 of 26 cases, and the site, shape or spin in 10 of 14, some of them measured on thicker crystals, and two hosts' ionisation energies missed by 3% on average. Before doubtful measurements were set aside those were 25 of 29, 10 of 15 and, for three hosts, 6%. No formation energy was checked against a measurement. In r²SCAN+rVV10, and mostly in Mo and W dichalcogenides, a cell about twice as large moved formation energies and levels by 0.02 eV on average (under 1% of the mean energy or gap), though a shallow carrier's can move by 0.2. In that functional VASP repeated 49 formation energies to 0.02 eV on average (0.7% of their mean size), and 99 levels to under 0.01 eV (0.3% of the gap). In 59 cases from across this kind, a search with three times the starts found an HSE06 state that was over 0.1 eV lower (4% of a typical gap) at 10 of 195 charges, by up to 0.85 eV, though at none in a Mo or W dichalcogenide.", "definitions": "A defect counts as named while its guests stay near their sites and no other atom leaves its own by most of a bond. Other defects of the same atoms, such as swaps, weren't searched in full. Charge transition levels are thermodynamic, between the lowest shapes and spins found at each charge, and include the weakly screened energy of charging a sheet in vacuum. Of the band gaps, only the screened hybrid's and G₀W₀'s have that energy too, so a level just beyond another method's edge (a negative depth) can be inside a free sheet's gap. The screened hybrid's depths can be a few tenths of an eV too large, as its gap is mostly wider than G₀W₀'s and lacks spin–orbit coupling. A substrate or a dielectric would narrow the gap, and make donors and acceptors shallower. A carrier spreads over the cell if its mean weight on the outer half of the atoms is over 60% of that on all. A charge that is only such a carrier isn't counted, and a method that doesn't hold a charge has no value for its levels. A defect that is positive at mid-gap acts as a donor, and one that is negative as an acceptor, while a neutral one may still be a deep trap. There two charges are given where a level lies within 0.1 eV, and a neutral defect's spread carrier counts as given up. The screening length is 2π times the in-plane polarisability. One-electron levels are Kohn–Sham eigenvalues above that method's valence band, aligned by the far atoms with no charge correction. They're among the ten bands on either side of the last filled one, less those that spread over the cell. Without spin or spin–orbit coupling each holds two electrons. HSE06's solid reservoirs have r²SCAN+rVV10's cells, which are scaled to its own minimum unless they hold layers, chains or molecules. In a limit that is rich in one of the host's elements, the monolayer sets the other's, and no further compound is considered. A method in which the monolayer is unstable against its elements has no such limits. Heights count from the bent sheet, and nearest atoms are in Å from the defect's middle, with z along the normal. Moments are Hirshfeld's. A small v is a vacancy.", "notes": ["In HSE06 and r²SCAN+rVV10 neutral H_ad is metastable, since the same atoms are lower as another defect, which is described at the end. No barrier between them was calculated, and no other neutral value is of that form.", "At the charge +2, r²SCAN+rVV10 didn't hold a further hole at the defect.", "In r²SCAN+rVV10 the level to the charge -2 lies well inside the conduction band, and isn't listed."], "host_values": {"lattice_constants_Å": {"HSE06": [3.776], "r²SCAN+rVV10": [3.751], "rev-vdW-DF2": [3.793]}, "bonds_in_HSE06_Å": {"Ga–Ga": [2.46], "Ga–Se": [2.47]}, "band_gap_eV": {"HSE06": 2.85, "screened hybrid": 3.74, "r²SCAN+rVV10": 2.59, "rev-vdW-DF2": 1.86, "r²SCAN+rVV10 with spin–orbit coupling": 2.57, "G₀W₀ from r²SCAN, on HSE06's structure": 3.68}, "valence_band_from_the_vacuum_eV": {"HSE06": -6.31, "screened hybrid": -6.79, "r²SCAN+rVV10": -6.08, "rev-vdW-DF2": -6.02, "r²SCAN+rVV10 with spin–orbit coupling": -6.06}, "static_screening_length_in_r²SCAN+rVV10_Å": 37.5, "carriers_trapped_by_the_perfect_sheet": {"about": "In the same cells and methods, the sheet with no defect was searched for a pair of holes or of electrons that traps itself, from joined atoms and broken bonds, and in HSE06 for a single carrier, from a few distortions. A positive depth means that they are lower trapped than in the band, and a negative one that the state is metastable. No barrier to trapping was calculated, and none of this was checked against a measurement.", "states": [{"carriers": "two electrons", "structure_in_HSE06": "One Ga lies 0.44 Å inwards and 0.91 Å sideways from a site of Ga, with 2 Ga at 2.42 and 2.65 Å and 2 Se at 2.49 Å. From it, that site's other neighbours are 1 Se at 3.48 Å. One Ga lies 0.45 Å inwards and 0.92 Å sideways from a site of Ga, with 2 Ga at 2.42 and 2.65 Å and 2 Se at 2.48 and 2.50 Å. From it, that site's other neighbours are 1 Se at 3.50 Å. Those two sites are 4.51 Å apart.", "transition": "(0/-2)", "below_the_conduction_band_eV": {"HSE06": -0.55, "screened hybrid": -0.11, "r²SCAN+rVV10": -0.57}}, {"carriers": "a hole", "structure_in_HSE06": "No bond is made or broken. The largest moment is 0.08 μB, on Se.", "transition": "(+1/0)", "above_the_valence_band_eV": {"HSE06": -0.27, "screened hybrid": 0.17}}, {"carriers": "two holes", "structure_in_HSE06": "Of the host's atoms, these have drawn apart: Ga–Ga from 2.46 to 4.26 Å.", "transition": "(+2/0)", "above_the_valence_band_eV": {"HSE06": -0.57, "screened hybrid": -0.21, "r²SCAN+rVV10": -0.91}}]}, "formation_energy_eV_per_formula_unit": {"HSE06": -1.42, "r²SCAN+rVV10": -1.26, "rev-vdW-DF2": -1.06}}, "formation_energy_when_neutral_eV": {"caution": "Some of these results are doubtful; see the notes after them.", "from H₂ gas": {"HSE06": 1.98, "r²SCAN+rVV10": 1.96, "rev-vdW-DF2": 1.82}, "notes_on_the_results": {"caution": ["At the charge 0 the same atoms were 0.3 eV lower as another defect, in HSE06, which isn't counted."]}}, "energy_released_as_the_free_neutral_atom_joins_the_sheet_eV": {"HSE06": 0.28, "r²SCAN+rVV10": 0.38, "rev-vdW-DF2": 0.61}, "charge_with_the_Fermi_level_at_mid_gap": {"HSE06": "+1", "screened hybrid": "+1", "r²SCAN+rVV10": "+1", "rev-vdW-DF2": "+1"}, "charges_stable_within_the_gap": {"HSE06": [1, -1], "screened hybrid": [1, -1]}, "charge_transition_levels": [{"transition": "(+1/0)", "caution": "Some of these results are doubtful; see the notes after them.", "from_the_vacuum_eV": {"HSE06": -4.46, "screened hybrid": -4.55, "r²SCAN+rVV10": -4.55, "rev-vdW-DF2": -4.69, "r²SCAN+rVV10 with spin–orbit coupling": -4.55}, "above_the_valence_band_eV": {"HSE06": 1.85, "screened hybrid": 2.25, "r²SCAN+rVV10": 1.53, "rev-vdW-DF2": 1.33, "r²SCAN+rVV10 with spin–orbit coupling": 1.51}, "below_the_conduction_band_eV": {"HSE06": 1.0, "screened hybrid": 1.49, "r²SCAN+rVV10": 1.06, "rev-vdW-DF2": 0.53, "r²SCAN+rVV10 with spin–orbit coupling": 1.06}, "notes_on_the_results": {"caution": ["At the charge 0 the same atoms were 0.3 eV lower as another defect, in HSE06, which isn't counted. In HSE06 the charge 0 is never the lowest (negative U)."]}}, {"transition": "(0/-1)", "caution": "Some of these results are doubtful; see the notes after them.", "from_the_vacuum_eV": {"HSE06": -4.56, "screened hybrid": -4.56, "r²SCAN+rVV10": -4.48, "rev-vdW-DF2": -4.72, "r²SCAN+rVV10 with spin–orbit coupling": -4.48}, "above_the_valence_band_eV": {"HSE06": 1.76, "screened hybrid": 2.24, "r²SCAN+rVV10": 1.6, "rev-vdW-DF2": 1.3, "r²SCAN+rVV10 with spin–orbit coupling": 1.58}, "below_the_conduction_band_eV": {"HSE06": 1.09, "screened hybrid": 1.5, "r²SCAN+rVV10": 0.99, "rev-vdW-DF2": 0.57, "r²SCAN+rVV10 with spin–orbit coupling": 0.99}, "notes_on_the_results": {"caution": ["At the charge 0 the same atoms were 0.3 eV lower as another defect, in HSE06, which isn't counted. At the charge -1 the same atoms were 0.9 eV lower as another defect, in r²SCAN+rVV10's rough search, which isn't counted. In HSE06 the charge 0 is never the lowest (negative U)."]}}, {"transition": "(+1/-1)", "caution": "Some of these results are doubtful; see the notes after them.", "from_the_vacuum_eV": {"HSE06": -4.51, "screened hybrid": -4.55, "r²SCAN+rVV10": -4.52, "rev-vdW-DF2": -4.7, "r²SCAN+rVV10 with spin–orbit coupling": -4.52}, "above_the_valence_band_eV": {"HSE06": 1.8, "screened hybrid": 2.24, "r²SCAN+rVV10": 1.57, "rev-vdW-DF2": 1.31, "r²SCAN+rVV10 with spin–orbit coupling": 1.54}, "below_the_conduction_band_eV": {"HSE06": 1.04, "screened hybrid": 1.5, "r²SCAN+rVV10": 1.02, "rev-vdW-DF2": 0.55, "r²SCAN+rVV10 with spin–orbit coupling": 1.03}, "notes_on_the_results": {"caution": ["At the charge -1 the same atoms were 0.9 eV lower as another defect, in r²SCAN+rVV10's rough search, which isn't counted."]}}], "agreement_of_the_methods": "HSE06, r²SCAN+rVV10 and rev-vdW-DF2 agree on the sign of the formation energy from the elements, and span 0.16 eV, or 8% of the largest. HSE06, screened hybrid, r²SCAN+rVV10 and rev-vdW-DF2 agree on its charge at mid-gap. From the vacuum, the 4 functionals' (+1/0) levels span 0.23 eV, or 8% of HSE06's gap. From the vacuum, the 4 functionals' (0/-1) levels span 0.24 eV, or 8% of HSE06's gap. From the vacuum, the 4 functionals' (+1/-1) levels span 0.19 eV, or 7% of HSE06's gap.", "states": [{"charge": 1, "method": "HSE06", "net_spin_μB": 0, "structure": "One H lies 1.12 Å beyond the sheet's outer plane of atoms, in line with a site of Se along the normal, with 1 Se at 1.47 Å.", "Bader_charges_e": ["H -0.01"], "one_electron_levels_in_the_gap_eV": {"HSE06": ["2.70: empty, 62% on Ga, 35% on Se"], "r²SCAN+rVV10 with spin–orbit coupling": ["2.30 (×2): empty"]}, "charge_correction_eV": 0.75, "nearest_atoms": ["H 0.00 0.00 3.45", "Se 0.00 0.00 1.98", "Ga 2.12 1.22 1.16", "Ga -2.12 1.22 1.16", "Ga 0.00 -2.45 1.16"]}, {"charge": 0, "method": "HSE06", "net_spin_μB": 1, "structure": "One H lies 1.20 Å beyond the sheet's outer plane of atoms, leaning from its nearest atom, with 1 Se at 1.52 Å. Of the host's atoms, these have drawn apart: Ga–Se from 2.47 to 2.95 Å.", "largest_moments_μB": ["Ga 0.34", "Se 0.11", "H 0.10", "Ga 0.10"], "Bader_charges_e": ["H -0.07"], "one_electron_levels_in_the_gap_eV": {"HSE06": ["1.32: up, filled, 55% on Ga, 35% on Se, 10% on H", "2.46: down, empty, 56% on Ga, 36% on Se, 9% on H"], "r²SCAN+rVV10 with spin–orbit coupling": ["1.18: filled", "2.06: empty"]}, "nearest_atoms": ["H 0.00 0.00 3.63", "Se 1.03 0.60 2.69", "Se -0.68 -2.61 2.42", "Se -2.60 0.72 2.42", "Ga 1.21 -1.48 1.32", "Ga -0.68 1.80 1.32", "Ga -2.56 -1.47 1.27"], "next_states_found": [{"higher_by_eV": {"HSE06": 0.09}, "net_spin_μB": 1, "structure": "One H lies 1.15 Å beyond the sheet's outer plane of atoms, leaning from its nearest atom, with 1 Se at 1.47 Å. Of the host's atoms, these have drawn apart: Ga–Se from 2.47 to 3.42 Å."}, {"higher_by_eV": {"HSE06": 0.09}, "net_spin_μB": 1, "structure": "One Ga lies 1.82 Å outwards from a site of Ga, with 1 H at 1.55 Å and 3 Se at 2.45 Å. From it, that site's other neighbours are 1 Ga at 4.31 Å. One H lies 2.23 Å beyond the sheet's outer plane of atoms, in line with a site of Ga along the normal, with 1 Ga at 1.55 Å."}]}, {"charge": -1, "method": "HSE06", "net_spin_μB": 0, "structure": "One Ga lies 1.79 Å outwards from a site of Ga, with 1 H at 1.56 Å and 3 Se at 2.45 Å. From it, that site's other neighbours are 1 Ga at 3.76 Å. One H lies 2.20 Å beyond the sheet's outer plane of atoms, in line with a site of Ga along the normal, with 1 Ga at 1.56 Å.", "Bader_charges_e": ["Ga +1.15", "H -0.36"], "one_electron_levels_in_the_gap_eV": {"HSE06": ["0.06 (×2): filled, 64% on Se, 35% on Ga", "0.66: filled, 55% on Se, 44% on Ga"], "r²SCAN+rVV10 with spin–orbit coupling": ["0.00 (×2): filled", "0.06 (×4): filled", "0.71 (×2): filled"]}, "charge_correction_eV": 0.75, "nearest_atoms": ["Ga 0.00 0.00 3.08", "H 0.00 0.00 4.65", "Ga -0.01 0.00 -0.68", "Se 0.00 2.40 2.58", "Se 2.08 -1.20 2.58", "Se -2.08 -1.20 2.58", "Ga -1.88 3.24 1.22", "Ga 1.88 3.24 1.22", "Ga 1.87 -3.24 1.22", "Ga -1.87 -3.24 1.22", "Ga -3.74 0.01 1.22", "Ga 3.74 0.01 1.22"], "next_states_found": [{"higher_by_eV": {"HSE06": 0.56}, "net_spin_μB": 0, "structure": "One H lies 1.31 Å beyond the sheet's outer plane of atoms, leaning from its nearest atom, with 1 Se at 1.53 Å. Of the host's atoms, these have drawn apart: Ga–Se from 2.47 to 2.93 Å. The sheet bends by 0.2 Å across the cell."}]}], "lowest_neutral_shapes_of_the_search": [{"method": "r²SCAN+rVV10, roughly, in the small cell", "above_the_lowest_eV": 0.0, "net_spin_μB": 1, "structure": "One H lies 1.19 Å beyond the sheet's outer plane of atoms, leaning from its nearest atom, with 1 Se at 1.54 Å."}, {"method": "r²SCAN+rVV10, roughly, in the small cell", "above_the_lowest_eV": 0.12, "net_spin_μB": 1, "structure": "One H lies 1.11 Å beyond the sheet's outer plane of atoms, leaning from its nearest atom, with 1 Se at 1.48 Å. Of the host's atoms, these have drawn apart: Ga–Se from 2.46 to 3.39 Å."}, {"method": "r²SCAN+rVV10, roughly, in the small cell", "above_the_lowest_eV": 0.16, "net_spin_μB": 1, "structure": "One Ga lies 1.80 Å outwards from a site of Ga, with 1 H at 1.55 Å and 3 Se at 2.43 Å. From it, that site's other neighbours are 1 Ga at 4.17 Å. One H lies 2.19 Å beyond the sheet's outer plane of atoms, in line with a site of Ga along the normal, with 1 Ga at 1.55 Å."}, {"method": "r²SCAN+rVV10, roughly, in the small cell", "above_the_lowest_eV": 0.25, "net_spin_μB": 1, "structure": "One H lies 2.07 Å beyond the sheet's outer plane of atoms, in line with a site of Ga along the normal, with 3 Se at 2.96 (×2) and 3.06 Å and 1 Ga at 3.23 Å. No covalent bond's length joins the H to the sheet."}], "the_same_neutral_atoms_as_another_defect": {"lower_by_eV": {"HSE06": 0.32, "r²SCAN+rVV10": 0.39}, "method": "HSE06", "net_spin_μB": 1, "structure": "One H lies in the sheet's middle plane, bridging two atoms, with 2 Ga at 1.92 Å."}, "run_times": ["r²SCAN+rVV10 single point in our DFT code (48 atoms): 17 s on 4 vCPUs (AMD EPYC).", "r²SCAN+rVV10 rough relaxations of the search, up to eight in turn, in our DFT code, 16 runs (49 atoms): 142 to 11,567 s each on 4 vCPUs (AMD EPYC, Intel Xeon).", "relaxations with a learned potential, and not DFT (49 atoms): 7 s on one shared H100.", "relaxations with the learned potential PET-MAD, and not DFT (49 atoms): 136 s on 16 vCPUs (AMD EPYC).", "r²SCAN+rVV10 single point in our DFT code, 5 runs (144 to 145 atoms): 81 to 229 s each on 16 vCPUs (AMD EPYC).", "r²SCAN+rVV10 relaxation in our DFT code, 11 runs (145 atoms): 199 to 995 s each on 16 vCPUs (AMD EPYC, Intel Xeon).", "HSE06 single point in our DFT code (144 atoms): 18 s on one H200.", "HSE06 relaxation in our DFT code, 8 runs (145 atoms): 17 to 60 s each on one H200.", "HSE06 relaxation in our DFT code (145 atoms): 36 s on one H100.", "r²SCAN+rVV10 search for a lower electronic state in our DFT code, 2 runs (145 atoms): 573 to 614 s each on 16 vCPUs (AMD EPYC).", "HSE06 search for a lower electronic state in our DFT code, 4 runs (145 atoms): 65 to 78 s each on one H200.", "r²SCAN+rVV10 search for a lower electronic state in our DFT code, in which at least one calculation stopped for want of memory, 2 runs (145 atoms): 257 to 290 s each on 16 vCPUs (AMD EPYC).", "r²SCAN+rVV10 search for a lower electronic state in our DFT code, 2 runs (145 atoms): 16 s each on one H200.", "screened hybrid single point in our DFT code (144 atoms): 58 s on one H200.", "screened hybrid single point with a search for a lower electronic state in our DFT code, 3 runs (145 atoms): 81 to 191 s each on one H200.", "rev-vdW-DF2 single point in our DFT code (144 atoms): 75 s on 16 vCPUs (AMD EPYC).", "rev-vdW-DF2 relaxation with a search for a lower electronic state in our DFT code, 3 runs (145 atoms): 184 to 392 s each on 16 vCPUs (AMD EPYC).", "r²SCAN+rVV10 spin–orbit single point in our DFT code (144 atoms): 21 s on one H200.", "r²SCAN+rVV10 spin–orbit single point with a search for a lower electronic state in our DFT code, 3 runs (145 atoms): 17 to 53 s each on one H200.", "HSE06 search for a lower electronic state in our DFT code, in which at least one calculation stopped for want of memory (145 atoms): 538 s on 16 vCPUs (AMD EPYC).", "HSE06 search for a lower electronic state in our DFT code (145 atoms): 1,764 s on 60 vCPUs (Intel Xeon)."]}